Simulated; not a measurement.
{"formula": "Cu7Ag", "space_group": "P-1", "property": "optical response and colour of a metal", "method": {"name": "r²SCAN", "program": "dft", "known_error": "In our tests on 21 metals, its reflectance near 633 nm missed the measured one by 4 percentage points in the median, but by 19 to 28 in copper, TiN and AuAl₂, and in an earlier test by 38 in VN."}, "notes": ["The spectrum is that of independent particles, without local fields or spin–orbit coupling. The free electrons' damping isn't calculated, but taken as 0.1 eV. The transitions between bands are smeared by 0.1 eV, and their lifetimes, which would smooth peaks and dips, are left out.", "A reflectance is a flat surface's at normal incidence, and the colour is that of its mirror reflection in daylight. They and ε are means over polarisations. The film is free-standing and has that mean ε, and the sunlight is AM1.5G. The sphere is far smaller than the wavelength, and a value for a range is a mean over photon energy.", "r²SCAN puts the filled d bands of Cu too high, so any transitions from them begin too low, in a true metal by some tenths of an eV.", "The lowest plasmon is taken as the first energy at which ε₁ rises through zero with an ε₂ under 2, or under 5 if that zero is sharp. The strongest peak of energy loss can lie far higher. Over 8 eV ε₁ often grazes zero, so the plasmon can be many eV wide, and another zero could have counted. Its energy hasn't been tested against measurement."], "structure": {"cell": {"a": 4.461, "b": 4.467, "c": 5.201, "alpha": 90.28, "beta": 106.65, "gamma": 99.87}, "sites": [["Cu", "1a", 0, 0, 0], ["Cu", "2i", -0.0003, 0.4983, 0.7599], ["Cu", "2i", 0.4892, 0.7496, 0.1175], ["Cu", "2i", 0.4976, 0.7355, 0.6314], ["Ag", "1b", 0, 0, 0.5]], "relaxed_in": "r²SCAN", "starting_structure": "a calculated one from the Open Quantum Materials Database"}, "values": {"unscreened_plasma_energy_of_free_electrons_eV": 8.8, "least_unscreened_plasma_energy_over_polarisations_eV": 8.61, "polarisation_of_plasmon_and_onset": "none, as they are those of the mean ε", "lowest_plasmon_eV": 9.47, "interband_onset_eV": null, "reflectance_percent": {"450 nm": 57, "550 nm": 66, "633 nm": 72, "650 nm": 74}, "permittivity_at_633_nm": {"ε1": -10, "ε2": 7.6}, "interband_ε2": {"0.5 eV": 7.5, "0.75 eV": 2.0, "1 eV": 0.81, "1.25 eV": 0.42, "1.5 eV": 0.29, "2 eV": 7.0, "3 eV": 6.4, "5 eV": 6.4}, "plasmonic_quality_−ε1/ε2_at_633_nm": 1.3, "colour_CIELAB": {"L*": 85, "a*": 0, "b*": 9, "C*": 9}, "sunlight_absorbed_by_an_opaque_piece_percent": 19, "daylight_through_a_10_nm_film_percent": 41, "width_of_hyperbolic_range_eV": 0.0, "absorption_of_a_small_sphere_in_water_um2_per_um3": {"400 to 700 nm": 29, "700 to 1350 nm": 1.0}, "mean_interband_ε2_from_800_to_2500_nm": 1.5}, "ground_state": {"method": "r²SCAN", "program": "dft", "energy_above_hull_meV_per_atom": 61, "magnetic_order": "none"}, "notes_on_the_results": {"notes": ["The free electrons' plasma energy is 8.80 eV (8.9 at 30° from b, 8.9 at 21° from a and 8.6 at 9° from c). With the transitions between bands, the lowest plasmon lies at 9.47 eV, where the mean ε₁ rises through zero and ε₂, with the free electrons' part, is 2.0.", "Up to 8 eV, the mean ε₂ of the transitions between bands has local peaks of 7.4 at 2.2 eV and 7.2 at 4.7 eV. It is already over 1 at 0.3 eV, the lowest energy that is looked at, so no onset is given. But it falls under 1 higher up. Counting only energies below 5 eV, it stays there longest from 0.94 eV, and that stretch ends at 1.66 eV. A clear window, in which it stays under 1 just above the plasmon, is looked for only where the plasmon lies under 5 eV.", "The absorption of a small sphere of it in water has no strong, clear peak between 0.5 and 5 eV, but rises to 81 μm² per μm³ by 5 eV. The sphere's plasmon needs ε₁ near −3.5 and a small ε₂.", "The remaining notes are on the crystal's structure and ground state.", "Another structure of this formula, one from OQMD in space group Pmmm, lies 10 meV per atom below the crystal."]}, "run_times": {"this_property": ["r²SCAN single point with independent-particle optics (8 atoms, 630 k-points, 315-point k-mesh for the optics, 111 bands, k·p interpolation between the k-points): 99 s on 16 vCPUs (AMD EPYC)."]}}